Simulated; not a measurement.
{"formula": "CuVO(SeO3)2", "space_group": "P2_1/c", "property": "magnetic ordering temperature, exchange couplings and magnons", "method": {"name": "r²SCAN+rVV10 fit to collinear orders' energies, with a classical Monte Carlo", "program": "The DFT code and UppASD 6.0.2", "known_error": "On insulators in our tests, it came within a quarter of the measured ordering temperature for 8 of 17, and was mostly too high."}, "notes": ["The couplings are from the energies of collinear orders, with the relaxed crystal held. 23 runs were made, in cells of up to 88 atoms. The k-meshes have 24 to 36 points.", "The magnons are from linear spin-wave theory without anisotropy.", "This fit gave KCuF₃ five times its measured temperature, so with spins on Cu its temperatures may be far too high.", "The Curie–Weiss temperature is much rougher than an ordering temperature, and can have the wrong sign where couplings compete.", "A coupling's neighbours are the number of such pairs that an atom of its first site has, on average.", "With the same couplings, quantum spins S would have mean-field and Curie–Weiss temperatures (S + 1)/S times as large as these classical ones.", "The remaining notes are on the crystal's structure and ground state.", "r²SCAN binds monovalent Cu in oxides too weakly against divalent Cu and the metal, by about 0.1 eV for each Cu atom in our test against measurement. So it makes Cu₂O unstable against CuO and Cu, though the real one is stable.", "Without a U, the gap in r²SCAN+rVV10 of a compound with moments on an open d shell can be several times too narrow.", "r²SCAN+rVV10 can choose the wrong magnetic order, or give one to a crystal that really has none."], "caution": "Some of these results are doubtful; see the notes after them.", "values": {"neel_temperature_K": 38, "mean_field_temperature_K": 104, "curie_weiss_temperature_K": -110, "model_keeps_the_order": true, "magnon_bandwidth_meV": 64, "fastest_magnon_speed_km_per_s": 19, "slowest_magnon_speed_km_per_s": 5.0, "mean_spins_with_what_they_induce_μB": {"Cu": 1.0, "V": 1.0}, "chief_couplings": [{"pair": "Cu–Cu", "distance_Å": 3.06, "neighbours": 1, "spins": "opposed", "J_meV": -13.1}, {"pair": "Cu–Cu", "distance_Å": 6.14, "neighbours": 1, "spins": "parallel", "J_meV": 1.6}, {"pair": "Cu–V", "distance_Å": 3.45, "neighbours": 1, "spins": "opposed", "J_meV": -13.2}, {"pair": "Cu–V", "distance_Å": 3.99, "neighbours": 1, "spins": "opposed", "J_meV": -1.5}, {"pair": "Cu–V", "distance_Å": 4.16, "neighbours": 1, "spins": "parallel", "J_meV": -0.47}, {"pair": "Cu–V", "distance_Å": 4.3, "neighbours": 1, "spins": "parallel", "J_meV": -1.7}, {"pair": "Cu–V", "distance_Å": 5.48, "neighbours": 1, "spins": "opposed", "J_meV": -5.7}]}, "structure": {"cell": {"a": 7.865, "b": 8.826, "c": 8.415, "beta": 101.04}, "sites": [["Cu", "4e", 0.1323, 0.1231, 0.4836], ["V", "4e", 0.2005, 0.5068, 0.4454], ["Se", "4e", 0.1771, 0.673, 0.785], ["Se", "4e", 0.383, 0.2305, 0.2506], ["O", "4e", 0.0587, 0.595, 0.6103], ["O", "4e", 0.0822, 0.5923, 0.9325], ["O", "4e", 0.0839, 0.6534, 0.2748], ["O", "4e", 0.2286, 0.181, 0.0787], ["O", "4e", 0.2772, 0.1028, 0.7702], ["O", "4e", 0.3349, 0.1074, 0.3873], ["O", "4e", 0.365, 0.6109, 0.5179]], "relaxed_in": "r²SCAN+rVV10", "starting_structure": "a measured one from the Crystallography Open Database"}, "ground_state": {"method": "r²SCAN+rVV10", "program": "dft", "energy_above_hull_meV_per_atom": 15, "magnetic_order": "antiferromagnetic"}, "notes_on_the_results": {"notes": ["They are fitted to E = −Σ J e·e over pairs of unit vectors, so a positive J favours parallel spins. There are 16 couplings, out to 6.1 Å, which take in those of longer bonds. Of the couplings, 9 are too small to tell from none, and taken as none. The fit misses the energies by 0.38 meV per spin, where those energies span 27 meV per spin. So large a misfit could hide weak couplings that matter, so the results are rough.", "All of one atom's couplings add up to: Cu +32.9, V +18.2 meV. In such a sum each counts as positive where it favours this order. In the model, parallel spins lie 27 meV per spin above this order, with the structure held.", "In the model this order is stable against every small turn, so no spiral, canting or other order lies lower."]}, "run_times": {"this_property": ["r²SCAN+rVV10 single point, 23 runs (spin-polarised): from 30 s (44 atoms, 36 k-points) to 2.1 min (88 atoms, 24 k-points) on 16 vCPUs (AMD EPYC), summing to 27 min.", "UppASD, classical Heisenberg Monte Carlo temperature scan with the model's ground state and spin waves (16 spins and 48 couplings per cell, supercells of some thousands of spins): 39 s on 16 vCPUs (AMD EPYC).", "Together these used 7.3 vCPU-hours."]}}